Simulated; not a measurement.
{"fragment": "CH3CH2C", "formula": "C3H5", "face": "CsCl-type RuSi(110)", "about": "Part of a network of reactions for the thermal atomic layer deposition of RuSi on itself. The slab was cut from the crystal at rev-vdW-DF2's lattice (a = 2.931 Å), and is 6.3 Å thick, with its lowest 50% of atoms held and Ru and Si outermost. In rev-vdW-DF2 it had the lowest surface energy of 8 endings of 5 low-index faces that aren't polar, each in its smallest cell, at chemical potentials midway between those of the film's equilibria with its two neighbouring solids. In rev-vdW-DF2's tests of this slab with Cl, CO and an adatom, a finer k-mesh than the energies' moved an energy of adsorption by up to 0.03 eV (1.5%), a wider cell (where the site was the same) by 0.02 eV (1.1%), and more held layers by 0.04 eV (2.2%), where the percentages are of those energies' mean size. The film is taken to be this form of the crystal, though it may grow in another, or be amorphous.", "method": "Plane-wave PAW DFT. rev-vdW-DF2 made the structures and vibrations, from starts that learned potentials proposed, and r²SCAN+rVV10, optB88-vdW and RPBE are single points on those structures. optB88-vdW is close kin to rev-vdW-DF2, so their agreement shows little, and RPBE has no dispersion, so it binds large fragments too weakly. A star marks what is adsorbed. Each fragment is alone in its cell on a clean face, where a film that grows is crowded and rough. Energies are electronic, with no zero-point energy unless they say so. The slab is Ru32Si32, with its lowest 32 atoms held, in a cell of 0.97 nm² by 25 Å, with a dipole correction. Its k-mesh is 2×2 shifted for structures and 3×3 for energies, which are extrapolated from a Gaussian smearing of 0.2 eV. Each energy had a search for lower electronic states. rev-vdW-DF2's also tested for a magnet, and the other methods have spin only where it found one. Free molecules and solids were relaxed in rev-vdW-DF2 too, in cells and meshes of their own, and each method has one cutoff for them and the slab. Atoms count as bonded within 1.22 times the sum of their covalent radii plus 0.1 Å, and hollows of different stacking aren't told apart. Wavenumbers are with the slab held still, so by the reduced mass the stretch of a bond to one of its atoms is too low, by up to about half where that atom is much the lighter.", "search": "The learned potential PET-MAD relaxed 112 starts, which were made by docking it at random sites. It then tried 64 changes to the lowest. Another learned potential relaxed 144 more starts. DFT relaxed 5 of the proposed structures.", "known_errors": ["Against 9 binding energies of H, O and small molecules on Ru, Rh and Ir, derived from measurements, the mean absolute error was 0.33 eV (29% of the mean size) in rev-vdW-DF2, 0.49 (43%) in r²SCAN+rVV10, 0.33 (29%) in optB88-vdW and 0.29 (25%) in RPBE. In rev-vdW-DF2, all of them were too strong. RPBE's error is mostly that of NH₃ and two alkanes, which it binds too weakly or not at all. In rev-vdW-DF2, 7 differences between them of over 0.2 eV (0.61 on average) were 25% off, and 100% had the right sign. So rev-vdW-DF2 missed our pass mark (0.2 eV and 25%, with differences under 50% off and 85% right in sign). Trends between faces are barely tested. No measured case had a halogen, a precursor or a large ligand, or was on Mo or a compound.", "A random 75 early fragments were searched again, about three times as hard and from another seed. In rev-vdW-DF2 that found a state over 0.1 eV lower (3% of a mean formation energy) in 6 of them, by at most 0.8 eV. The larger ones among them had had about 50 to 65 starts on PET-MAD, where later ones have 112."], "first_starts_that_became_something_else_on_PET-MAD": {"CH3CCH* + H*": 1, "CH3CHCH*": 1}, "formation_energy_eV": {"reaction": "3 CH4(g) → CH3CH2C* + 3.5 H2(g)", "rev-vdW-DF2": 2.44, "r²SCAN+rVV10": 2.75, "optB88-vdW": 2.44, "RPBE": 3.52, "range": "1.08 eV, 39% of their mean size (0.31 eV without RPBE)", "signs": "agree"}, "in_rev-vdW-DF2": {"bonded": "C to 2 Ru and 1 Si", "bonds_to_the_slab_Å": {"C1–Si(s)": [1.84], "C1–Ru(s)": [2.09, 2.09]}, "own_bonds_Å": {"C1–C2": 1.5, "C2–H3": 1.11, "C2–H4": 1.11, "C2–C5": 1.54, "C5–H6": 1.1, "C5–H7": 1.1, "C5–H8": 1.1}, "bader_charge_e": -0.96, "bader_charges_e": {"C1": -1.05, "C2": 0.06, "H3": 0.0, "H4": 0.01, "C5": 0.03, "H6": -0.01, "H7": 0.0, "H8": -0.0}, "work_function_eV": {"clean": 5.14, "with_it": 4.79}, "d_band_centre_of_the_bonded_atoms_when_clean_eV": -1.33, "largest_move_of_a_slab_atom_Å": 0.29, "wavenumbers_cm-1": "50 93 133 232 254 366 481 563 760 905 1013 1038 1083 1225 1264 1349 1402 1436 1445 2890 2921 2938 3005 3015", "poses_and_their_eV_above_it_on_the_structures_mesh": [["C to 2 Ru and 1 Si", 0.0], ["C to 2 Ru and 1 Si", 0.03], ["C to 2 Ru and 2 Si", 0.3]], "structure_Å": "C1 0.00 0.00 1.07; C2 0.09 -0.12 2.57; H3 0.94 -0.77 2.83; H4 -0.83 -0.64 2.93; C5 0.22 1.23 3.30; H6 -0.63 1.88 3.07; H7 0.25 1.07 4.38; H8 1.14 1.74 3.00; Si(s) -1.25 0.88 0.04; Ru(s) 1.60 0.64 -0.11; Ru(s) -0.07 -1.73 -0.11"}, "run_times": ["a search for a fragment's poses with the learned potential PET-MAD (72 atoms): 196 s on 16 vCPUs (AMD EPYC).", "relaxations with a learned potential, and not DFT (72 atoms): 22 s on one shared H100.", "rev-vdW-DF2 relaxation of a slab, 6 runs (64 to 72 atoms): 22 to 96 s each on 16 vCPUs (AMD EPYC).", "rev-vdW-DF2 single point on a slab, with a search for lower electronic states, 3 runs (64 to 72 atoms): 13 to 183 s each on 16 vCPUs (AMD EPYC).", "r²SCAN+rVV10 single point on a slab, with a search for lower electronic states, 2 runs (64 to 72 atoms): 79 to 83 s each on 16 vCPUs (AMD EPYC).", "optB88-vdW single point on a slab, with a search for lower electronic states, 2 runs (64 to 72 atoms): 22 to 36 s each on 16 vCPUs (AMD EPYC).", "RPBE single point on a slab, with a search for lower electronic states, 2 runs (64 to 72 atoms): 19 to 21 s each on 16 vCPUs (AMD EPYC).", "rev-vdW-DF2 force constants of an adsorbate by finite differences in the DFT code, 2 runs (72 atoms): 247 to 291 s each on 16 vCPUs (AMD EPYC)."]}